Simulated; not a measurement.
{"series": "Interstitial Co at the dislocations of Ge", "what_changes": "the dislocation", "about": "These values are gathered from the members' own records, and the series may have further members that aren't given here. A pair of members is compared in the methods that have both. The methods disagree on it if two put it in opposite orders, each by more than any stated margin, and it's otherwise too close to tell if one is within that margin. Signs are counted likewise. A percentage is null where the mean size is within the margin. Agreement between methods doesn't show that they're right.", "quantities": [{"quantity": "the binding energy at the best place found, with the Fermi level at mid-gap unless a note says otherwise, in eV (positive for attraction)", "methods_and_checks": ["Plane-wave PAW DFT, on periodic arrays of dislocations 1 to 4 nm apart. r²SCAN relaxed the structures, and the other methods are single points. This kind of calculation missed its small check against measurements. In Si, r²SCAN binds neutral O 44% and neutral B 90% more strongly than measured, and neutral Au 53% more weakly, though measurements average over sites. A weaker check of sites, mostly against images of nitride alloys, passed with 9 of 10: in eight cases in GaN, AlN and diamond (four from one experiment) r²SCAN puts the solute on the observed side of the core, as its size alone would, and in GaN it picks the dislocation that gathers more Al, but not the one that gathers more Mg. Binding energies in other hosts, and the charge levels, are unchecked."], "members": [{"member": "30° Shockley partial", "note": "Its charge is +1 at the core and +1 in the perfect crystal. Its record lists doubts.", "r²SCAN": 0.45, "HSE06": 0.23, "dielectric-dependent r²SCAN hybrid": 0.4}, {"member": "90° Shockley partial (double period)", "note": "Its charge is −1 at the core and +1 in the perfect crystal. Its record lists doubts.", "r²SCAN": 0.43, "HSE06": 0.29, "dielectric-dependent r²SCAN hybrid": 0.36}, {"member": "90° Shockley partial (single period)", "note": "Its charge is −1 at the core and +1 in the perfect crystal. Its record lists doubts.", "r²SCAN": 0.81, "HSE06": 0.42, "dielectric-dependent r²SCAN hybrid": 0.69}, {"member": "Lomer edge dislocation", "note": "Its charge is +1 at the core and +1 in the perfect crystal. Its Fermi level is 12% of the way up the gap. In r²SCAN the clean cell would itself take up charge at that Fermi level, so the neutral line isn't the true reference there. Its record lists other doubts."}, {"member": "perfect screw dislocation (glide set)", "note": "Its charge is −1 at the core and +1 in the perfect crystal. Its Fermi level is 48% of the way up the gap. In r²SCAN the clean cell would itself take up charge at that Fermi level, so the neutral line isn't the true reference there. Its record lists other doubts.", "r²SCAN": 0.81, "HSE06": 0.58, "dielectric-dependent r²SCAN hybrid": 0.73}]}]}